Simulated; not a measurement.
{"formula": "MoO3", "space_group": "P2_1/m", "property": "point defect", "of": {"defect": "Mo vacancy"}, "method": {"name": "r²SCAN+rVV10 supercell at one k-point, searched from several starting structures in PBEsol, corrected for its size, and set against HSE06's band edges", "program": "VASP 6.6.1, with our DFT code for the band edges and the permittivity, and pydefect 0.10.1 for the correction", "known_error": "This sort of defect wasn't checked systematically, but donors' levels deeper than 0.1 eV were 0.4 eV from measured ones on average, and anion vacancies' 0.6 eV; formation energies were 0.5 eV off for Schottky and Frenkel pairs, nearly all in halides, and a like calculation of neutral oxygen vacancies was 0.8 eV off."}, "notes": ["Charges from +2 to −6 were calculated, in a supercell of 72 atoms whose images lie 9.6 Å apart. There, at one mean-value k-point, away from Γ, VASP relaxed 70 defect structures with PBEsol, and then, with r²SCAN+rVV10, the best at each charge that the defect held. A relaxation stops, often at its first step in the second functional, once it is predicted to gain under 4 meV more in the first or 8 meV in the second, and that gain is counted. One that runs out of steps may have up to 50 meV left. The size correction (after Kumagai and Oba) uses a static permittivity of 6 to 29 by axis.", "Each charge's spin was chosen at a k-point that splits degenerate levels, and in PBEsol unless another came close there, so a higher one may be the true one. Only the nearest neighbours are listed, so longer bonds may be left out.", "The remaining notes are on the crystal's structure and ground state.", "The gap in r²SCAN+rVV10 is typically 20 to 30% too narrow, by our tests."], "caution": "Some of these results are doubtful; see the notes after them.", "values": {"stable_charges": null, "transition_levels": null, "formation_energy_with_fermi_level_at_valence_band_top_eV": null, "formation_energy_with_fermi_level_in_mid_gap_eV": null}, "structure": {"cell": {"a": 3.906, "b": 3.677, "c": 7.076, "beta": 103.56}, "sites": [["Mo", "2e", 0.1672, 0.25, 0.2102], ["O", "2e", 0.2275, 0.25, 0.4517], ["O", "2e", 0.5961, 0.25, 0.1778], ["O", "2e", 0.9438, 0.25, 0.8674]], "relaxed_in": "r²SCAN+rVV10", "starting_structure": "a calculated one from the Materials Project"}, "ground_state": {"method": "r²SCAN+rVV10", "program": "our DFT code", "energy_above_hull_meV_per_atom": 24, "magnetic_order": "none"}, "notes_on_the_results": {"notes": ["The band edges are HSE06's, by our DFT code, 3.3 eV apart. Aligned by the mean electrostatic potential, HSE06's valence-band top lies 0.65 eV below r²SCAN+rVV10's, and its conduction-band bottom 0.30 eV above r²SCAN+rVV10's, whose gap is 2.33 eV with the supercell's settings. Unless it is said below, a deep level stays put while those edges move, so its depth changes by that edge's shift.", "The defect's levels aren't settled, since at a charge of −6 a run didn't finish or didn't settle.", "The study goes on without counting those runs of the defect, so none of the numbers below is settled. As the Fermi level rises through the gap, the defect's charge goes from +2 to +1, then −1, then −2. (+2/+1) lies 0.69 eV above the valence-band top and 2.59 eV below the conduction-band bottom. (+1/−1) lies 1.18 eV above the valence-band top and 2.10 eV below the conduction-band bottom. It takes more than one electron at once (negative U), and there the charge 0 lies 0.17 eV higher. (−1/−2) lies 1.28 eV above the valence-band top and 2.01 eV below the conduction-band bottom.", "At a charge of −2, with two unpaired electrons and 96% of the atoms' spin on two O, one O atom nearby moves 1.3 Å, and then has 1 O at 1.21 Å. At a charge of −1, with one unpaired electron and 91% of the atoms' spin on two O, one O atom nearby moves 1.7 Å, into the empty site, and then has 1 O at 1.23 Å. At a charge of +1, with one unpaired electron and 76% of the atoms' spin on two O, one O atom nearby moves 1.8 Å, into the empty site, and then has 2 O at 1.32 to 1.59 Å, while one other O atom moves 1.5 Å, and 4 atoms have between them formed 2 O–O bonds of 1.28 to 1.32 Å. At a charge of +2, one O atom nearby moves 1.7 Å, into the empty site, and then has 1 O at 1.24 Å, while one other O atom moves 1.6 Å, and 4 atoms have between them formed 2 O–O bonds of 1.24 to 1.29 Å.", "Formation energy, not settled: 5.02 eV with the Fermi level in mid-gap (3.97 eV at the valence-band top and 1.73 eV at the conduction-band bottom), with a chemical potential, counted from the element at 0 K, of −6.05 eV for Mo, in equilibrium with solid Mo₉O₂₆ from the Materials Project. By these energies the crystal can't form from O₂ at 1000 K and 1 bar (−1.10 eV for O), so the growth that needs the least of that gas is taken, whether or not it is the best.", "At a charge of +1 the defect can capture an electron from the conduction-band bottom, which frees 1.93 eV. Its luminescence isn't settled, since its levels aren't, so these numbers are only for information. The atoms then move, by 8.2 amu^½ Å in mass-weighted distance, and give 1.23 eV to phonons, so the emission peaks at 0.70 eV. Of that relaxation, 0.20 eV is the correction for the cell's size, mostly for the ions' polarisation beyond it. The motion and its forces are only those within the cell. By the forces that set off that motion, the phonons' mean energy is 56 meV, and so the Huang–Rhys factor is 22. That makes the band 0.62 eV wide at half its height in the cold, and 0.69 eV at 300 K. The two states' parabolas cross 0.10 eV up, which is the classical barrier to capture without light. Any error in HSE06's gap passes into these energies. This capture is at the level (+1/0), 1.35 eV above the valence-band top and 1.93 eV below the conduction-band bottom. That isn't among the levels above, since the state at a charge of 0 misses being stable by 0.17 eV where it comes nearest. In that state, one O atom nearby moves 1.5 Å, into the empty site, and then has 1 O at 1.28 Å, while one other O atom moves 1.1 Å towards the site.", "At a charge of −6 at least one starting structure didn't settle, or rearranged the whole cell, and is left out. At a charge of −4 or above, the vacancy's holes can bond the anions around it in many ways. So further starting structures brought those anions together, or moved one towards the empty site. The most promising new structures, if any, were also relaxed in r²SCAN+rVV10, and count where it finds them clearly lower. A still lower one isn't ruled out.", "The remaining notes are on the crystal's structure and ground state.", "The crystal lies 24 meV per atom above another structure of this formula, in space group P2_1/c."]}, "run_times": {"this_property": ["Our DFT code, r²SCAN single point, 2 runs (8 atoms): 6 s (90 k-points) and 10 s (384 k-points) on 4 vCPUs (AMD EPYC).", "Our DFT code, r²SCAN single point with band energies, 4 runs (8 atoms): from 7 s (90 k-points, bands at 32 k-points) to 10 s (192 k-points, bands at 4 k-points) on 4 vCPUs (AMD EPYC), summing to 33 s.", "Our DFT code, HSE06 single point with band energies (8 atoms, 90 k-points, bands at 7 k-points): 35 s on 16 vCPUs (AMD EPYC).", "Our DFT code, r²SCAN DFPT Γ-point phonons, permittivity and Born charges with their ground state (8 atoms, 90 k-points, further k-points of its own for the field's response): 23 s on 4 vCPUs (Intel Xeon 6975P-C).", "pydefect, finite-size charge corrections, 71 runs: 2 to 4 s each on 4 vCPUs, summing to 2.8 min.", "Its runs, timed or not, include those on the perfect crystal, and any on an element, but not those behind its hull of competing phases."]}}